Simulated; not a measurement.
{"formula": "Ba(OH)F", "space_group": "Pmn2_1", "property": "Bader charges", "method": {"name": "r²SCAN, with Bader's analysis of the density", "program": "our DFT code", "known_error": "In our tests on over 100 crystals, our DFT code's and VASP's mean charges of an element differed by 0.01 e in the median, and by about 0.3 e at most, in perchlorates, where our DFT code's match a calculation with all the electrons."}, "notes": ["A Bader charge is not an oxidation state: in a salt it's usually smaller, and in an alloy it also counts how the atoms share the space.", "Our own script averages the atoms' charges, and gives any maximum of the density on a bond between two like atoms of a non-metal or metalloid to those atoms.", "The remaining notes are on the crystal's structure and ground state.", "The gap in r²SCAN is typically 20 to 30% too narrow, by our tests."], "values": {"mean_charges_e": {"Ba": 1.67, "O": -1.38, "H": 0.57, "F": -0.86}, "mean_basin_volumes_Å3": {"Ba": 26.6, "O": 21.7, "H": 2.4, "F": 18.4}}, "structure": {"cell": {"a": 4.163, "b": 6.197, "c": 5.419}, "sites": [["Ba", "2a", 0, 0.2475, 0], ["O", "2a", 0, 0.8551, 0.2094], ["H", "2a", 0, 0.7709, 0.0585], ["F", "2a", 0, 0.6171, 0.7575]], "relaxed_in": "r²SCAN", "starting_structure": "a calculated one, made by putting other elements into a structure from the Materials Project or the Crystallography Open Database and relaxing it with the learned potential PET-OMat"}, "ground_state": {"method": "r²SCAN", "program": "our DFT code", "energy_above_hull_meV_per_atom": 60, "magnetic_order": "none"}, "run_times": {"this_property": ["Our DFT code, r²SCAN single point with Bader charges (8 atoms, 280 k-points): 16 s on 4 vCPUs (Intel Xeon)."]}}